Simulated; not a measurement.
{"formula": "SrCaSiS4", "space_group": "Ama2", "property": "relaxed structure and formation energy", "method": {"name": "r²SCAN", "program": "dft", "known_error": "On compounds other than oxides and halides in our tests, it missed measured formation enthalpies by 0.06 eV per atom and volumes by 1.6% on average. Its competing phases and elements may have used one too. Put on one zero, their energies agreed within 0.13 meV per atom in nine of ten, but about one magnetic run in fifty ended in another state."}, "notes": ["A learned potential took the relaxation's first steps, and DFT finished it. No distortion of lower symmetry was looked for, except any that an order of spins or orbitals brings, so the crystal may be unstable against one.", "The hull is built from a list of measured and predicted phases of these elements, in the same method. Most of those were relaxed by a learned potential and then loosely by DFT, which in a few left the potential's cell as it was.", "A label such as S1 counts that element's sites, in the structure's order.", "Our list of phases has no other structure of this formula, so none was compared.", "The gap in r²SCAN is typically 20 to 30% too narrow, by our tests."], "structure": {"cell": {"a": 10.004, "b": 10.08, "c": 6.77}, "sites": [["Sr", "4a", 0, 0, 0], ["Ca", "4b", 0.25, 0.1879, 0.4531], ["Si", "4b", 0.25, 0.2774, 0.9777], ["S", "4b", 0.25, 0.093, 0.8228], ["S", "4b", 0.25, 0.4286, 0.7569], ["S", "8c", 0.0762, 0.2809, 0.1603]], "relaxed_in": "r²SCAN", "before_relaxation": {"source": "a calculated one, made by putting other elements into a structure from the Materials Project or the Crystallography Open Database and relaxing it with the learned potential PET-OMat", "space_group": "Ama2", "cell": {"a": 10.1, "b": 10.197, "c": 6.787}, "sites": [["Sr", "4a", 0, 0, 0], ["Ca", "4b", 0.25, 0.185, 0.4501], ["Si", "4b", 0.25, 0.2775, 0.9774], ["S", "4b", 0.25, 0.0935, 0.8229], ["S", "4b", 0.25, 0.4276, 0.755], ["S", "8c", 0.077, 0.2796, 0.161]]}}, "values": {"formation_energy_eV_per_atom": -1.77, "energy_above_hull_meV_per_atom": 25, "cohesive_energy_eV_per_atom": 4.68, "band_gap_eV": 3.8, "gap_is_direct": true, "least_direct_gap_eV": 3.8, "density_g_per_cm3": 2.76, "volume_Å3_per_atom": 24.38, "magnetic_order": "none", "dimensions_of_bonding": 3, "is_polar": true, "nearest_neighbours_Å": {"Si–S": 2.13, "Ca–S": 2.68, "Sr–S": 2.93}, "neighbours": {"Sr": "8 S (2 at 2.93, 4 at 3.13 and 2 at 3.28 Å) [SrS₈ triangular dodecahedron]", "Ca": "7 S (5 at 2.68 to 3.18 and 2 at 3.57 Å) and 1 Si at 3.34 Å [1 more S at 4.18 Å]", "Si": "4 S at 2.13 Å [SiS₄ tetrahedron, angles 106 to 113°]", "S1": "1 Si at 2.13 Å, 1 Ca at 2.68 Å and 2 Sr at 2.93 Å", "S2": "1 Si at 2.13 Å, 2 Ca at 2.93 and 3.18 Å and 2 Sr at 3.13 Å", "S3": "1 Si at 2.13 Å, 2 Ca at 2.80 and 3.57 Å and 2 Sr at 3.13 and 3.28 Å"}, "shortest_distances_of_other_pairs_Å": {"Sr–Si": 3.75}, "lowest_mixture_of_other_formulas": [{"formula": "Ca2SiS4", "space_group": "Pnma", "share_of_atoms": 0.5, "formation_energy_eV_per_atom": -1.772, "structure_is_from": "the Materials Project"}, {"formula": "Sr2SiS4", "space_group": "P2_1/m", "share_of_atoms": 0.5, "formation_energy_eV_per_atom": -1.819, "structure_is_from": "the Materials Project"}], "energy_above_that_mixture_meV_per_atom": 25}, "notes_on_the_results": {"notes": ["Through its 8 S, Sr shares faces with 2 Ca, edges with 2 Sr, 4 Ca and 2 Si, and corners with 4 Sr and 4 Si. Through its 7 S, Ca shares faces with 2 Sr, edges with 4 Sr and 2 Si, and corners with 6 Ca and 3 Si. Through its 4 S, Si shares edges with 2 Sr and 2 Ca, and corners with 4 Sr and 3 Ca.", "The formation energy is relative to fcc Sr (ferromagnetic in r²SCAN, unlike the real metal; the moments lower that metal by about 8 meV per Sr atom), fcc Ca, diamond Si and orthorhombic S₈.", "No moments survive from a start with parallel spins.", "The band gap is direct, at the zone-boundary point k = (0, 1, 0). Here k is in the reciprocal axes of the conventional cell."]}, "run_times": {"relaxation_and_ground_state": ["The learned potential PET-MAD, first guess at the structure, which DFT may not use (14 atoms): 17 s on 4 vCPUs (AMD EPYC).", "r²SCAN single point, 2 runs (14 atoms): 19 s (108 k-points) and 28 s (32 k-points, spin-polarised) on 4 vCPUs (AMD EPYC).", "r²SCAN relaxation (14 atoms, 32 k-points, 4 steps): 21 s on 4 vCPUs (AMD EPYC).", "r²SCAN single point with band energies (14 atoms, 32 k-points, bands at 54 k-points): 13 s on 16 vCPUs (AMD EPYC).", "r²SCAN single point with band energies (14 atoms, 32 k-points, bands at 11 k-points): 14 s on 4 vCPUs (AMD EPYC).", "Together these used 10 vCPU-minutes."]}}